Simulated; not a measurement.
{"formula": "NaCl", "space_group": "Fm-3m", "property": "relaxed structure and ground state", "method": {"name": "rVV10", "program": "VASP 6.6.1", "in_general": "The crystal is relaxed with density functional theory in VASP, a plane-wave PAW code, using rVV10, a nonlocal van der Waals functional, with spin. DFT starts from a learned potential's guess (PET-MAD or PET-OMat) where that lies near the starting structure, and from the starting structure too where the guess goes far. A few collinear magnetic orders are tried wherever a moment survives, and the relaxation keeps the starting symmetry unless such an order lowers it. All this is at 0 K, for perfectly ordered crystals, without zero-point energy, spin–orbit coupling or a Hubbard U. VASP gives the energies, forces and stresses, and our own optimiser moves the atoms and the cell, with the stress corrected for the finite cutoff."}, "values": {"volume_Å3_per_atom": 21.95, "density_g_per_cm3": 2.21, "formation_energy_eV_per_atom": -2.018, "band_gap_eV": 4.89, "least_direct_gap_eV": 4.89, "magnetic_order": "none"}, "structure": {"cell": {"a": 5.6}, "sites": [["Na", "4a", 0, 0, 0], ["Cl", "4b", 0.5, 0.5, 0.5]], "relaxed_in": "rVV10", "starting_structure": "a measured one from the Crystallography Open Database", "before_relaxation": {"space_group": "Fm-3m", "cell": {"a": 5.639}, "sites": [["Na", "4a", 0, 0, 0], ["Cl", "4b", 0.5, 0.5, 0.5]]}}, "measured": ["Measured at 295 K: a = 5.639 Å (Jürgens et al., Inorganic Chemistry, 2000; COD 4300180). The relaxed volume is 2.1% smaller."], "notes_on_the_results": {"notes": ["Relaxed NaCl: space group Fm-3m, 2 atoms in the primitive cell, 21.95 Å³ per atom, 2.21 g/cm³", "Neighbours: Na has 6 Cl at 2.80 Å [NaCl₆ octahedron]. Cl has 6 Na at 2.80 Å. The shortest Na–Na distance is 3.96 Å.", "Formation energy: −2.018 eV per atom, from bcc Na (space group Im-3m) and Cl₂ molecules.", "Magnetism: no moments survive from a start with parallel spins.", "Band gap (rVV10): 4.89 eV, direct, at Γ."]}, "run_times": {"this_calculation": ["VASP, rVV10 single point, 2 runs (2 atoms): 7 s (5×5×5 k-mesh, spin-polarised, light settings) and 8 s (432 k-points) on 16 vCPUs.", "The learned potential PET-OMat, finite-difference Hessian to precondition DFT's relaxation (2 atoms): 9 s on 4 vCPUs (AMD EPYC).", "VASP, rVV10 relaxation (2 atoms, 5×5×5 k-mesh, 3 steps): 23 s on 16 vCPUs (AMD EPYC).", "VASP, rVV10 single point with band energies (2 atoms, 6×6×6 k-mesh, bands at 70 k-points): 11 s on 16 vCPUs (AMD EPYC).", "Together these used 14 vCPU-minutes."]}}